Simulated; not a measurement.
{"series": "2 H at the O vacancy of amorphous SiO₂ in a stack of SiO₂ on strained Si₀.₇₅Ge₀.₂₅(001), by its depth at interface 1, strained Si₀.₇₅Ge₀.₂₅(001) under SiO₂", "what_changes": "its depth, and with it the local bonds and strain, which differ from site to site", "about": "These values are gathered from the members' own records, and the series may have further members that aren't given here. A pair of members is compared in the methods that have both. The methods disagree on it if two put it in opposite orders, each by more than any stated margin, and it's otherwise too close to tell if one is within that margin. Signs are counted likewise. A percentage is null where the mean size is within the margin. Agreement between methods doesn't show that they're right.", "quantities": [{"quantity": "the binding energy against the free atoms or radicals, in eV, with the Fermi level at mid-gap in Si₀.₇₅Ge₀.₂₅", "methods_and_checks": ["Plane-wave PAW DFT, with waves that fade out about a cutoff of 510 eV and end at 561, the one k-point (¼, ¼, ¼) and 0.01 eV of Gaussian smearing. The meta-GGA r²SCAN and the screened hybrid HSE06 each relaxed all the atoms, at a fixed lattice. The learned potential PET-MAD proposed the forms. Each defect is in its lowest held charge, and a group such as OH is whole unless a note says otherwise. A layer's band edges are calculated apart, in the same functional on a k-mesh, and lined up by the potential at its inner atoms. They are the bulk material's, and lack a thin layer's confinement, though a monolayer's are those of the lone sheet. A crystal's have r²SCAN's shift from spin–orbit coupling, which nothing else has, and a glass's lie in the tails of its bands. Against 10 measured activation energies of H₂'s reaction with dangling bonds and of the H's loss, with zero-point terms, HSE06 was 0.35 eV off on average (16% of their size). That missed our marks, but beat predicting no change between like cases. The others' mean misses were: HISS 0.36 eV (17%), r²SCAN 0.39 eV (18%). At the Si and Ge of a channel, its barriers counted from H₂ in the gas were on average 0.33 eV too low (21%), and its energies to free an H atom 0.48 eV too high (18%). Some of the measured barriers count from H₂ dissolved in the oxide, which could move that first error by 0.1 eV (6%) either way. Those are all in Si, SiGe, SiC or SiO₂, and no other material's, passivant's or step's energy was checked. r²SCAN's anharmonic X–H stretches were on average 2.6% from 12 measured ones, some of them on free surfaces. That failed our check, as it did no better between like cases than predicting no change. Against 10 measured levels of dangling bonds at Si and SiC under SiO₂, HSE06 was 0.58 eV off on average (28% of the gap). That failed our check, as it did no better between like cases than predicting no change. On Si its +1/0 levels were on average 0.31 eV too low (28%), and its 0/−1 levels 0.13 eV too high (12%). On SiC those of a C adatom over a second-layer C, which may not be the measured centre, were 2.01 eV too high (62%). Against 46 measured levels of main-group defects in bulk crystals, placed in the middle of such stacks' channels, HSE06 gave a value for 43, and was 0.13 eV off on average (7% of the gap). That missed our marks, but beat predicting no change between like cases. Against 24 measured levels of transition metals placed likewise, HSE06 was 0.18 eV off on average (13% of the gap). That passed our check. Against 9 measured levels in insulators, which are less surely assigned, HSE06 gave a value for 7, and was 0.54 eV off on average (8% of the insulator's calculated gap), mostly too low. That missed our marks, but beat predicting no change between like cases. Against 36 measured valence offsets at insulators, HSE06 was 0.73 eV off on average (36% of their size), mostly too low. That missed our marks, but beat predicting no change between like cases. HSE06's isotropic hyperfine couplings were a median of 22% from 9 measured ones. That missed our marks, but beat predicting no change between like cases. On SiO₂ on strained Si₀.₇₅Ge₀.₂₅(001): The disorder of so small a cell leaves a built-in field of about 0.5 V/nm in the film, in HSE06, which shifts its levels with depth. The alloy's order has two planes of pure Si and two of half Ge in turn, which a trend with depth will follow. The three planes beside interface 2 have no Ge."], "members": [{"member": "at a depth of -0.3 Å (O208, which was bonded to two Si)", "HSE06": 4.95, "HISS": 5.15, "r²SCAN": 5.1}, {"member": "at a depth of 0.4 Å (O203, which was bonded to two Si)", "HSE06": 4.92, "HISS": 5.12, "r²SCAN": 5.16}, {"member": "at a depth of 1.8 Å (O200, which was bonded to two Si)", "note": "In HSE06's charge +2 the passivant has left the vacancy's neighbours, and bonds only to O174 and O208. That charge's energies and levels are those of the open vacancy with the passivant beside it. In HSE06's charge +1 the passivant has left the vacancy's neighbours, and bonds only to O174 and O208. That charge's energies and levels are those of the open vacancy with the passivant beside it.", "HSE06": 5.22, "HISS": 5.51, "r²SCAN": 5.39}, {"member": "at a depth of 5.6 Å (O153, which was bonded to two Si)", "HSE06": 5.76, "HISS": 6.14, "r²SCAN": 5.86}], "agreement": {"margin": 0.05, "all methods": {"on_each_member's_sign": {"agree": 4, "disagree": 0}, "on_each_pair's_order": {"agree": 5, "disagree": 0, "too_close_to_tell": 1}}, "HISS against HSE06": {"on_each_member's_sign": {"agree": 4, "disagree": 0}, "on_each_pair's_order": {"agree": 5, "disagree": 0, "too_close_to_tell": 1}, "mean_difference": 0.268, "mean_absolute_difference_as_percent_of_the_mean_size": 5.1, "mean_absolute_difference_in_changes_between_members_as_percent_of_their_mean_size": 22.6}, "r²SCAN against HSE06": {"on_each_member's_sign": {"agree": 4, "disagree": 0}, "on_each_pair's_order": {"agree": 5, "disagree": 0, "too_close_to_tell": 1}, "mean_difference": 0.165, "mean_absolute_difference_as_percent_of_the_mean_size": 3.2, "mean_absolute_difference_in_changes_between_members_as_percent_of_their_mean_size": 15.8}}}, {"quantity": "the energy that passivation takes up, in eV, with atoms exchanged with their elements and the Fermi level at mid-gap in Si₀.₇₅Ge₀.₂₅", "methods_and_checks": ["Plane-wave PAW DFT, with waves that fade out about a cutoff of 510 eV and end at 561, the one k-point (¼, ¼, ¼) and 0.01 eV of Gaussian smearing. The meta-GGA r²SCAN and the screened hybrid HSE06 each relaxed all the atoms, at a fixed lattice. The learned potential PET-MAD proposed the forms. Each defect is in its lowest held charge, and a group such as OH is whole unless a note says otherwise. A layer's band edges are calculated apart, in the same functional on a k-mesh, and lined up by the potential at its inner atoms. They are the bulk material's, and lack a thin layer's confinement, though a monolayer's are those of the lone sheet. A crystal's have r²SCAN's shift from spin–orbit coupling, which nothing else has, and a glass's lie in the tails of its bands. Against 10 measured activation energies of H₂'s reaction with dangling bonds and of the H's loss, with zero-point terms, HSE06 was 0.35 eV off on average (16% of their size). That missed our marks, but beat predicting no change between like cases. The others' mean misses were: HISS 0.36 eV (17%), r²SCAN 0.39 eV (18%). At the Si and Ge of a channel, its barriers counted from H₂ in the gas were on average 0.33 eV too low (21%), and its energies to free an H atom 0.48 eV too high (18%). Some of the measured barriers count from H₂ dissolved in the oxide, which could move that first error by 0.1 eV (6%) either way. Those are all in Si, SiGe, SiC or SiO₂, and no other material's, passivant's or step's energy was checked. r²SCAN's anharmonic X–H stretches were on average 2.6% from 12 measured ones, some of them on free surfaces. That failed our check, as it did no better between like cases than predicting no change. Against 10 measured levels of dangling bonds at Si and SiC under SiO₂, HSE06 was 0.58 eV off on average (28% of the gap). That failed our check, as it did no better between like cases than predicting no change. On Si its +1/0 levels were on average 0.31 eV too low (28%), and its 0/−1 levels 0.13 eV too high (12%). On SiC those of a C adatom over a second-layer C, which may not be the measured centre, were 2.01 eV too high (62%). Against 46 measured levels of main-group defects in bulk crystals, placed in the middle of such stacks' channels, HSE06 gave a value for 43, and was 0.13 eV off on average (7% of the gap). That missed our marks, but beat predicting no change between like cases. Against 24 measured levels of transition metals placed likewise, HSE06 was 0.18 eV off on average (13% of the gap). That passed our check. Against 9 measured levels in insulators, which are less surely assigned, HSE06 gave a value for 7, and was 0.54 eV off on average (8% of the insulator's calculated gap), mostly too low. That missed our marks, but beat predicting no change between like cases. Against 36 measured valence offsets at insulators, HSE06 was 0.73 eV off on average (36% of their size), mostly too low. That missed our marks, but beat predicting no change between like cases. HSE06's isotropic hyperfine couplings were a median of 22% from 9 measured ones. That missed our marks, but beat predicting no change between like cases. On SiO₂ on strained Si₀.₇₅Ge₀.₂₅(001): The disorder of so small a cell leaves a built-in field of about 0.5 V/nm in the film, in HSE06, which shifts its levels with depth. The alloy's order has two planes of pure Si and two of half Ge in turn, which a trend with depth will follow. The three planes beside interface 2 have no Ge."], "members": [{"member": "at a depth of -0.3 Å (O208, which was bonded to two Si)", "HSE06": -0.42, "HISS": -0.62, "r²SCAN": -0.44}, {"member": "at a depth of 0.4 Å (O203, which was bonded to two Si)", "HSE06": -0.39, "HISS": -0.6, "r²SCAN": -0.49}, {"member": "at a depth of 1.8 Å (O200, which was bonded to two Si)", "note": "In HSE06's charge +2 the passivant has left the vacancy's neighbours, and bonds only to O174 and O208. That charge's energies and levels are those of the open vacancy with the passivant beside it. In HSE06's charge +1 the passivant has left the vacancy's neighbours, and bonds only to O174 and O208. That charge's energies and levels are those of the open vacancy with the passivant beside it.", "HSE06": -0.69, "HISS": -0.99, "r²SCAN": -0.73}, {"member": "at a depth of 5.6 Å (O153, which was bonded to two Si)", "HSE06": -1.23, "HISS": -1.61, "r²SCAN": -1.19}], "agreement": {"margin": 0.05, "all methods": {"on_each_member's_sign": {"agree": 4, "disagree": 0}, "on_each_pair's_order": {"agree": 5, "disagree": 0, "too_close_to_tell": 1}}, "HISS against HSE06": {"on_each_member's_sign": {"agree": 4, "disagree": 0}, "on_each_pair's_order": {"agree": 5, "disagree": 0, "too_close_to_tell": 1}, "mean_difference": -0.273, "mean_absolute_difference_as_percent_of_the_mean_size": 39.9, "mean_absolute_difference_in_changes_between_members_as_percent_of_their_mean_size": 22.6}, "r²SCAN against HSE06": {"on_each_member's_sign": {"agree": 4, "disagree": 0}, "on_each_pair's_order": {"agree": 5, "disagree": 0, "too_close_to_tell": 1}, "mean_difference": -0.03, "mean_absolute_difference_as_percent_of_the_mean_size": 7.3, "mean_absolute_difference_in_changes_between_members_as_percent_of_their_mean_size": 15.8}}}, {"quantity": "the level +2/+1 with the passivant, in eV over the valence edge of Si₀.₇₅Ge₀.₂₅", "methods_and_checks": ["Plane-wave PAW DFT, with waves that fade out about a cutoff of 510 eV and end at 561, the one k-point (¼, ¼, ¼) and 0.01 eV of Gaussian smearing. The meta-GGA r²SCAN and the screened hybrid HSE06 each relaxed all the atoms, at a fixed lattice. The learned potential PET-MAD proposed the forms. Each defect is in its lowest held charge, and a group such as OH is whole unless a note says otherwise. A layer's band edges are calculated apart, in the same functional on a k-mesh, and lined up by the potential at its inner atoms. They are the bulk material's, and lack a thin layer's confinement, though a monolayer's are those of the lone sheet. A crystal's have r²SCAN's shift from spin–orbit coupling, which nothing else has, and a glass's lie in the tails of its bands. Against 10 measured activation energies of H₂'s reaction with dangling bonds and of the H's loss, with zero-point terms, HSE06 was 0.35 eV off on average (16% of their size). That missed our marks, but beat predicting no change between like cases. The others' mean misses were: HISS 0.36 eV (17%), r²SCAN 0.39 eV (18%). At the Si and Ge of a channel, its barriers counted from H₂ in the gas were on average 0.33 eV too low (21%), and its energies to free an H atom 0.48 eV too high (18%). Some of the measured barriers count from H₂ dissolved in the oxide, which could move that first error by 0.1 eV (6%) either way. Those are all in Si, SiGe, SiC or SiO₂, and no other material's, passivant's or step's energy was checked. r²SCAN's anharmonic X–H stretches were on average 2.6% from 12 measured ones, some of them on free surfaces. That failed our check, as it did no better between like cases than predicting no change. Against 10 measured levels of dangling bonds at Si and SiC under SiO₂, HSE06 was 0.58 eV off on average (28% of the gap). That failed our check, as it did no better between like cases than predicting no change. On Si its +1/0 levels were on average 0.31 eV too low (28%), and its 0/−1 levels 0.13 eV too high (12%). On SiC those of a C adatom over a second-layer C, which may not be the measured centre, were 2.01 eV too high (62%). Against 46 measured levels of main-group defects in bulk crystals, placed in the middle of such stacks' channels, HSE06 gave a value for 43, and was 0.13 eV off on average (7% of the gap). That missed our marks, but beat predicting no change between like cases. Against 24 measured levels of transition metals placed likewise, HSE06 was 0.18 eV off on average (13% of the gap). That passed our check. Against 9 measured levels in insulators, which are less surely assigned, HSE06 gave a value for 7, and was 0.54 eV off on average (8% of the insulator's calculated gap), mostly too low. That missed our marks, but beat predicting no change between like cases. Against 36 measured valence offsets at insulators, HSE06 was 0.73 eV off on average (36% of their size), mostly too low. That missed our marks, but beat predicting no change between like cases. HSE06's isotropic hyperfine couplings were a median of 22% from 9 measured ones. That missed our marks, but beat predicting no change between like cases. On SiO₂ on strained Si₀.₇₅Ge₀.₂₅(001): The disorder of so small a cell leaves a built-in field of about 0.5 V/nm in the film, in HSE06, which shifts its levels with depth. The alloy's order has two planes of pure Si and two of half Ge in turn, which a trend with depth will follow. The three planes beside interface 2 have no Ge."], "members": [{"member": "at a depth of -0.3 Å (O208, which was bonded to two Si)", "note": "In HSE06 these two charges are never the lowest together.", "HISS": 0.4}, {"member": "at a depth of 1.8 Å (O200, which was bonded to two Si)", "note": "In HSE06 these two charges are never the lowest together. In HSE06's charge +2 the passivant has left the vacancy's neighbours, and bonds only to O174 and O208. That charge's energies and levels are those of the open vacancy with the passivant beside it. In HSE06's charge +1 the passivant has left the vacancy's neighbours, and bonds only to O174 and O208. That charge's energies and levels are those of the open vacancy with the passivant beside it.", "HSE06": 0.37, "HISS": 0.54, "TASK": 0.04, "r²SCAN": 0.05}]}, {"quantity": "the level +2/0 with the passivant, in eV over the valence edge of Si₀.₇₅Ge₀.₂₅", "methods_and_checks": ["Plane-wave PAW DFT, with waves that fade out about a cutoff of 510 eV and end at 561, the one k-point (¼, ¼, ¼) and 0.01 eV of Gaussian smearing. The meta-GGA r²SCAN and the screened hybrid HSE06 each relaxed all the atoms, at a fixed lattice. The learned potential PET-MAD proposed the forms. Each defect is in its lowest held charge, and a group such as OH is whole unless a note says otherwise. A layer's band edges are calculated apart, in the same functional on a k-mesh, and lined up by the potential at its inner atoms. They are the bulk material's, and lack a thin layer's confinement, though a monolayer's are those of the lone sheet. A crystal's have r²SCAN's shift from spin–orbit coupling, which nothing else has, and a glass's lie in the tails of its bands. Against 10 measured activation energies of H₂'s reaction with dangling bonds and of the H's loss, with zero-point terms, HSE06 was 0.35 eV off on average (16% of their size). That missed our marks, but beat predicting no change between like cases. The others' mean misses were: HISS 0.36 eV (17%), r²SCAN 0.39 eV (18%). At the Si and Ge of a channel, its barriers counted from H₂ in the gas were on average 0.33 eV too low (21%), and its energies to free an H atom 0.48 eV too high (18%). Some of the measured barriers count from H₂ dissolved in the oxide, which could move that first error by 0.1 eV (6%) either way. Those are all in Si, SiGe, SiC or SiO₂, and no other material's, passivant's or step's energy was checked. r²SCAN's anharmonic X–H stretches were on average 2.6% from 12 measured ones, some of them on free surfaces. That failed our check, as it did no better between like cases than predicting no change. Against 10 measured levels of dangling bonds at Si and SiC under SiO₂, HSE06 was 0.58 eV off on average (28% of the gap). That failed our check, as it did no better between like cases than predicting no change. On Si its +1/0 levels were on average 0.31 eV too low (28%), and its 0/−1 levels 0.13 eV too high (12%). On SiC those of a C adatom over a second-layer C, which may not be the measured centre, were 2.01 eV too high (62%). Against 46 measured levels of main-group defects in bulk crystals, placed in the middle of such stacks' channels, HSE06 gave a value for 43, and was 0.13 eV off on average (7% of the gap). That missed our marks, but beat predicting no change between like cases. Against 24 measured levels of transition metals placed likewise, HSE06 was 0.18 eV off on average (13% of the gap). That passed our check. Against 9 measured levels in insulators, which are less surely assigned, HSE06 gave a value for 7, and was 0.54 eV off on average (8% of the insulator's calculated gap), mostly too low. That missed our marks, but beat predicting no change between like cases. Against 36 measured valence offsets at insulators, HSE06 was 0.73 eV off on average (36% of their size), mostly too low. That missed our marks, but beat predicting no change between like cases. HSE06's isotropic hyperfine couplings were a median of 22% from 9 measured ones. That missed our marks, but beat predicting no change between like cases. On SiO₂ on strained Si₀.₇₅Ge₀.₂₅(001): The disorder of so small a cell leaves a built-in field of about 0.5 V/nm in the film, in HSE06, which shifts its levels with depth. The alloy's order has two planes of pure Si and two of half Ge in turn, which a trend with depth will follow. The three planes beside interface 2 have no Ge."], "members": [{"member": "at a depth of -0.3 Å (O208, which was bonded to two Si)", "HSE06": -0.83, "HISS": -0.78, "TASK": -1.16, "r²SCAN": -1.02}, {"member": "at a depth of 0.4 Å (O203, which was bonded to two Si)", "HSE06": -0.67, "HISS": -0.59, "TASK": -1.12, "r²SCAN": -0.88}, {"member": "at a depth of 1.8 Å (O200, which was bonded to two Si)", "note": "In HSE06's charge +2 the passivant has left the vacancy's neighbours, and bonds only to O174 and O208. That charge's energies and levels are those of the open vacancy with the passivant beside it. In HSE06's charge +1 the passivant has left the vacancy's neighbours, and bonds only to O174 and O208. That charge's energies and levels are those of the open vacancy with the passivant beside it.", "HSE06": -1.38, "HISS": -1.4, "TASK": -2.1, "r²SCAN": -1.69}], "agreement": {"margin": 0.05, "HISS against HSE06": {"on_each_member's_sign": {"agree": 3, "disagree": 0}, "on_each_pair's_order": {"agree": 3, "disagree": 0}, "mean_difference": 0.0367, "mean_absolute_difference_as_percent_of_the_mean_size": 5.2, "mean_absolute_difference_in_changes_between_members_as_percent_of_their_mean_size": 14.1}, "TASK against HSE06": {"on_each_member's_sign": {"agree": 3, "disagree": 0}, "on_each_pair's_order": {"agree": 2, "disagree": 0, "too_close_to_tell": 1}, "mean_difference": -0.5, "mean_absolute_difference_as_percent_of_the_mean_size": 52.1, "mean_absolute_difference_in_changes_between_members_as_percent_of_their_mean_size": 54.9}, "r²SCAN against HSE06": {"on_each_member's_sign": {"agree": 3, "disagree": 0}, "on_each_pair's_order": {"agree": 3, "disagree": 0}, "mean_difference": -0.237, "mean_absolute_difference_as_percent_of_the_mean_size": 24.7, "mean_absolute_difference_in_changes_between_members_as_percent_of_their_mean_size": 16.9}}}, {"quantity": "the level +1/0 with the passivant, in eV over the valence edge of Si₀.₇₅Ge₀.₂₅", "methods_and_checks": ["Plane-wave PAW DFT, with waves that fade out about a cutoff of 510 eV and end at 561, the one k-point (¼, ¼, ¼) and 0.01 eV of Gaussian smearing. The meta-GGA r²SCAN and the screened hybrid HSE06 each relaxed all the atoms, at a fixed lattice. The learned potential PET-MAD proposed the forms. Each defect is in its lowest held charge, and a group such as OH is whole unless a note says otherwise. A layer's band edges are calculated apart, in the same functional on a k-mesh, and lined up by the potential at its inner atoms. They are the bulk material's, and lack a thin layer's confinement, though a monolayer's are those of the lone sheet. A crystal's have r²SCAN's shift from spin–orbit coupling, which nothing else has, and a glass's lie in the tails of its bands. Against 10 measured activation energies of H₂'s reaction with dangling bonds and of the H's loss, with zero-point terms, HSE06 was 0.35 eV off on average (16% of their size). That missed our marks, but beat predicting no change between like cases. The others' mean misses were: HISS 0.36 eV (17%), r²SCAN 0.39 eV (18%). At the Si and Ge of a channel, its barriers counted from H₂ in the gas were on average 0.33 eV too low (21%), and its energies to free an H atom 0.48 eV too high (18%). Some of the measured barriers count from H₂ dissolved in the oxide, which could move that first error by 0.1 eV (6%) either way. Those are all in Si, SiGe, SiC or SiO₂, and no other material's, passivant's or step's energy was checked. r²SCAN's anharmonic X–H stretches were on average 2.6% from 12 measured ones, some of them on free surfaces. That failed our check, as it did no better between like cases than predicting no change. Against 10 measured levels of dangling bonds at Si and SiC under SiO₂, HSE06 was 0.58 eV off on average (28% of the gap). That failed our check, as it did no better between like cases than predicting no change. On Si its +1/0 levels were on average 0.31 eV too low (28%), and its 0/−1 levels 0.13 eV too high (12%). On SiC those of a C adatom over a second-layer C, which may not be the measured centre, were 2.01 eV too high (62%). Against 46 measured levels of main-group defects in bulk crystals, placed in the middle of such stacks' channels, HSE06 gave a value for 43, and was 0.13 eV off on average (7% of the gap). That missed our marks, but beat predicting no change between like cases. Against 24 measured levels of transition metals placed likewise, HSE06 was 0.18 eV off on average (13% of the gap). That passed our check. Against 9 measured levels in insulators, which are less surely assigned, HSE06 gave a value for 7, and was 0.54 eV off on average (8% of the insulator's calculated gap), mostly too low. That missed our marks, but beat predicting no change between like cases. Against 36 measured valence offsets at insulators, HSE06 was 0.73 eV off on average (36% of their size), mostly too low. That missed our marks, but beat predicting no change between like cases. HSE06's isotropic hyperfine couplings were a median of 22% from 9 measured ones. That missed our marks, but beat predicting no change between like cases. On SiO₂ on strained Si₀.₇₅Ge₀.₂₅(001): The disorder of so small a cell leaves a built-in field of about 0.5 V/nm in the film, in HSE06, which shifts its levels with depth. The alloy's order has two planes of pure Si and two of half Ge in turn, which a trend with depth will follow. The three planes beside interface 2 have no Ge."], "members": [{"member": "at a depth of -0.3 Å (O208, which was bonded to two Si)", "note": "In HSE06 these two charges are never the lowest together.", "HSE06": -1.99, "HISS": -1.96, "TASK": -2.64, "r²SCAN": -2.28}, {"member": "at a depth of 1.8 Å (O200, which was bonded to two Si)", "note": "In HSE06 these two charges are never the lowest together. In HSE06's charge +2 the passivant has left the vacancy's neighbours, and bonds only to O174 and O208. That charge's energies and levels are those of the open vacancy with the passivant beside it. In HSE06's charge +1 the passivant has left the vacancy's neighbours, and bonds only to O174 and O208. That charge's energies and levels are those of the open vacancy with the passivant beside it.", "HSE06": -3.13, "HISS": -3.33, "TASK": -4.25, "r²SCAN": -3.43}], "agreement": {"margin": 0.05, "HISS against HSE06": {"on_each_member's_sign": {"agree": 2, "disagree": 0}, "on_each_pair's_order": {"agree": 1, "disagree": 0}, "mean_difference": -0.085, "mean_absolute_difference_as_percent_of_the_mean_size": 4.5, "mean_absolute_difference_in_changes_between_members_as_percent_of_their_mean_size": 20.2}, "TASK against HSE06": {"on_each_member's_sign": {"agree": 2, "disagree": 0}, "on_each_pair's_order": {"agree": 1, "disagree": 0}, "mean_difference": -0.885, "mean_absolute_difference_as_percent_of_the_mean_size": 34.6, "mean_absolute_difference_in_changes_between_members_as_percent_of_their_mean_size": 41.2}, "r²SCAN against HSE06": {"on_each_member's_sign": {"agree": 2, "disagree": 0}, "on_each_pair's_order": {"agree": 1, "disagree": 0}, "mean_difference": -0.295, "mean_absolute_difference_as_percent_of_the_mean_size": 11.5, "mean_absolute_difference_in_changes_between_members_as_percent_of_their_mean_size": 0.9}}}]}